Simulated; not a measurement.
{"series": "A free film of ZrO2 with faces that come from the fluorite cube's {110}, 8 layers of cations thick, at its crystal's own lattice, with 5 × (H2O taken up) on each face of the cell", "what_changes": "the phase and its face", "about": "These values are gathered from the members' own records, and the series may have further members that aren't given here. A pair of members is compared in the methods that have both. The methods disagree on it if two put it in opposite orders, each by more than any stated margin, and it's otherwise too close to tell if one is within that margin. Signs are counted likewise. A percentage is null where the mean size is within the margin. Agreement between methods doesn't show that they're right.", "quantities": [{"quantity": "the mean surface energy of its two faces, against free H2O at 0 K, in J/m²", "methods_and_checks": ["Single points, in VASP unless another code is named, on r²SCAN+rVV10 structures that the learned potential PET-MAD searched, at 0 K with static nuclei. One-shot HSE06 is HSE06's energy and levels on r²SCAN+rVV10's orbitals, without self-consistency. r²SCAN+rVV10's adsorption energies of water, with no vibrations, against 10 heats measured on oxides' powders: 39% off on average (our mark is 25%), and 10 are too large in size; the changes between them are 59% off (mark 50%), and 26 of 33 go the right way. This missed our marks. r²SCAN+rVV10's adsorption energies of water and ammonia, with no vibrations, against 6 from thermal desorption off single faces of TiO2 and MgO: 24% off on average (our mark is 25%), and 5 are too large in size; the changes between them are 40% off (mark 50%), and 6 of 6 go the right way. This met our marks. r²SCAN+rVV10's surface energies with water, against 7 measured on powders: 62% off on average (our mark is 25%), and 0 are too large in size; the changes between them are 92% off (mark 50%), and 13 of 17 go the right way. This missed our marks. A search with twice the effort, from another seed, found a lower form, by over 0.02 J/m², in 3 of 34 films with an ending or moved ions that keep their phase. The largest gain was 0.09 J/m², or 8% of their mean surface energy. The records give the forms so found, but a film with no such start may have missed as much."], "members": [{"member": "monoclinic (P2₁/c), (-101)", "note": "It lies on another cut of the crystal than the one that breaks the fewest bonds, on which it ended higher or left its phase. Its cut leaves part of a rumpled layer on each face, so each of its layers here joins parts of two. Like films may lie on either cut, and a difference between them can be mainly due to that. The bare film that its change counts from lies on another cut of the crystal, so that change includes rearranging the film from one cut to the other. Some of its molecules are on no cation, and its levels depend on how those are turned, so they aren't compared.", "r²SCAN+rVV10": -0.957, "r²SCAN": -0.896, "PBEsol": -1.005, "LDA": -1.607, "one-shot HSE06": -0.664}, {"member": "monoclinic (P2₁/c), (011)", "note": "Some of its molecules are on no cation, and its levels depend on how those are turned, so they aren't compared.", "r²SCAN+rVV10": -0.847, "r²SCAN": -0.79, "PBEsol": -0.892, "LDA": -1.471, "one-shot HSE06": -0.579}, {"member": "monoclinic (P2₁/c), (110)", "note": "Some of its molecules are on no cation, and its levels depend on how those are turned, so they aren't compared.", "r²SCAN+rVV10": -0.892, "r²SCAN": -0.841, "PBEsol": -0.942, "LDA": -1.476, "one-shot HSE06": -0.634}, {"member": "polar orthorhombic (Pca2₁), (011)", "note": "Its faces have over 11 μC/cm² of uncancelled charge. The bare film that its change counts from is only metastable, 0.37 J/m² over one that has left the phase, in r²SCAN+rVV10. Some of its molecules are on no cation, and its levels depend on how those are turned, so they aren't compared."}, {"member": "polar orthorhombic (Pca2₁), (101)", "note": "A film that we count as having left this phase is 0.04 J/m² lower in r²SCAN+rVV10. Its faces have over 11 μC/cm² of uncancelled charge. The bare film that its change counts from is only metastable, 0.24 J/m² over one that has left the phase, in r²SCAN+rVV10. Some of its molecules are on no cation, and its levels depend on how those are turned, so they aren't compared."}, {"member": "polar orthorhombic (Pca2₁), (110)", "note": "Some of its molecules are on no cation, and its levels depend on how those are turned, so they aren't compared.", "r²SCAN+rVV10": -0.945, "r²SCAN": -0.894, "PBEsol": -1.002, "LDA": -1.584, "one-shot HSE06": -0.685}, {"member": "tetragonal (P4₂/nmc), (100)", "note": "A film that we count as having left this phase is 0.01 J/m² lower in r²SCAN+rVV10. Some of its molecules are on no cation, and its levels depend on how those are turned, so they aren't compared.", "r²SCAN+rVV10": -0.789, "r²SCAN": -0.746, "PBEsol": -0.883, "LDA": -1.455, "one-shot HSE06": -0.561}, {"member": "tetragonal (P4₂/nmc), (112)", "note": "A film that we count as having left this phase is 0.19 J/m² lower in r²SCAN+rVV10. Any faces with which it leaves its phase are passed over, so its faces needn't be those that it has at other thicknesses. The bare film that its change counts from is only metastable, 0.11 J/m² over one that has left the phase, in r²SCAN+rVV10. Some of its molecules are on no cation, and its levels depend on how those are turned, so they aren't compared.", "r²SCAN+rVV10": -0.84, "r²SCAN": -0.782, "PBEsol": -0.827, "LDA": -1.39, "one-shot HSE06": -0.518}], "agreement": {"margin": 0.02, "all methods": {"on_each_member's_sign": {"agree": 6, "disagree": 0}, "on_each_pair's_order": {"agree": 10, "disagree": 2, "too_close_to_tell": 3}}, "r²SCAN against r²SCAN+rVV10": {"on_each_member's_sign": {"agree": 6, "disagree": 0}, "on_each_pair's_order": {"agree": 13, "disagree": 0, "too_close_to_tell": 2}, "mean_difference": 0.0535, "mean_absolute_difference_as_percent_of_the_mean_size": 6.1, "mean_absolute_difference_in_changes_between_members_as_percent_of_their_mean_size": 9.7}, "PBEsol against r²SCAN+rVV10": {"on_each_member's_sign": {"agree": 6, "disagree": 0}, "on_each_pair's_order": {"agree": 11, "disagree": 1, "too_close_to_tell": 3}, "mean_difference": -0.0468, "mean_absolute_difference_as_percent_of_the_mean_size": 5.8, "mean_absolute_difference_in_changes_between_members_as_percent_of_their_mean_size": 47.8}, "LDA against r²SCAN+rVV10": {"on_each_member's_sign": {"agree": 6, "disagree": 0}, "on_each_pair's_order": {"agree": 10, "disagree": 1, "too_close_to_tell": 4}, "mean_difference": -0.619, "mean_absolute_difference_as_percent_of_the_mean_size": 70.5, "mean_absolute_difference_in_changes_between_members_as_percent_of_their_mean_size": 66.1}, "one-shot HSE06 against r²SCAN+rVV10": {"on_each_member's_sign": {"agree": 6, "disagree": 0}, "on_each_pair's_order": {"agree": 11, "disagree": 1, "too_close_to_tell": 3}, "mean_difference": 0.271, "mean_absolute_difference_as_percent_of_the_mean_size": 30.9, "mean_absolute_difference_in_changes_between_members_as_percent_of_their_mean_size": 48.6}}}, {"quantity": "the film's energy over the compound's usual crystal, against free H2O at 0 K, in meV per cation", "methods_and_checks": ["Single points, in VASP unless another code is named, on r²SCAN+rVV10 structures that the learned potential PET-MAD searched, at 0 K with static nuclei. One-shot HSE06 is HSE06's energy and levels on r²SCAN+rVV10's orbitals, without self-consistency. r²SCAN+rVV10's adsorption energies of water, with no vibrations, against 10 heats measured on oxides' powders: 39% off on average (our mark is 25%), and 10 are too large in size; the changes between them are 59% off (mark 50%), and 26 of 33 go the right way. This missed our marks. r²SCAN+rVV10's adsorption energies of water and ammonia, with no vibrations, against 6 from thermal desorption off single faces of TiO2 and MgO: 24% off on average (our mark is 25%), and 5 are too large in size; the changes between them are 40% off (mark 50%), and 6 of 6 go the right way. This met our marks. r²SCAN+rVV10's surface energies with water, against 7 measured on powders: 62% off on average (our mark is 25%), and 0 are too large in size; the changes between them are 92% off (mark 50%), and 13 of 17 go the right way. This missed our marks. A search with twice the effort, from another seed, found a lower form, by over 0.02 J/m², in 3 of 34 films with an ending or moved ions that keep their phase. The largest gain was 0.09 J/m², or 8% of their mean surface energy. The records give the forms so found, but a film with no such start may have missed as much."], "members": [{"member": "monoclinic (P2₁/c), (-101)", "note": "It lies on another cut of the crystal than the one that breaks the fewest bonds, on which it ended higher or left its phase. Its cut leaves part of a rumpled layer on each face, so each of its layers here joins parts of two. Like films may lie on either cut, and a difference between them can be mainly due to that. The bare film that its change counts from lies on another cut of the crystal, so that change includes rearranging the film from one cut to the other. Some of its molecules are on no cation, and its levels depend on how those are turned, so they aren't compared.", "r²SCAN+rVV10": -264.2, "r²SCAN": -247.4, "PBEsol": -277.5, "LDA": -443.5, "one-shot HSE06": -183.4}, {"member": "monoclinic (P2₁/c), (011)", "note": "Some of its molecules are on no cation, and its levels depend on how those are turned, so they aren't compared.", "r²SCAN+rVV10": -250.6, "r²SCAN": -233.8, "PBEsol": -264.0, "LDA": -435.4, "one-shot HSE06": -171.5}, {"member": "monoclinic (P2₁/c), (110)", "note": "Some of its molecules are on no cation, and its levels depend on how those are turned, so they aren't compared.", "r²SCAN+rVV10": -268.2, "r²SCAN": -252.8, "PBEsol": -283.1, "LDA": -443.7, "one-shot HSE06": -190.6}, {"member": "polar orthorhombic (Pca2₁), (011)", "note": "Its faces have over 11 μC/cm² of uncancelled charge. The bare film that its change counts from is only metastable, 0.37 J/m² over one that has left the phase, in r²SCAN+rVV10. Some of its molecules are on no cation, and its levels depend on how those are turned, so they aren't compared.", "r²SCAN+rVV10": -156.4, "r²SCAN": -131.6, "PBEsol": -171.3, "LDA": -347.2, "one-shot HSE06": -66.2}, {"member": "polar orthorhombic (Pca2₁), (101)", "note": "A film that we count as having left this phase is 0.04 J/m² lower in r²SCAN+rVV10. Its faces have over 11 μC/cm² of uncancelled charge. The bare film that its change counts from is only metastable, 0.24 J/m² over one that has left the phase, in r²SCAN+rVV10. Some of its molecules are on no cation, and its levels depend on how those are turned, so they aren't compared.", "r²SCAN+rVV10": -158.7, "r²SCAN": -134.5, "PBEsol": -164.3, "LDA": -336.0, "one-shot HSE06": -70.1}, {"member": "polar orthorhombic (Pca2₁), (110)", "note": "Some of its molecules are on no cation, and its levels depend on how those are turned, so they aren't compared.", "r²SCAN+rVV10": -239.2, "r²SCAN": -209.4, "PBEsol": -238.2, "LDA": -419.3, "one-shot HSE06": -136.4}, {"member": "tetragonal (P4₂/nmc), (100)", "note": "A film that we count as having left this phase is 0.01 J/m² lower in r²SCAN+rVV10. Some of its molecules are on no cation, and its levels depend on how those are turned, so they aren't compared.", "r²SCAN+rVV10": -169.5, "r²SCAN": -138.1, "PBEsol": -179.1, "LDA": -370.0, "one-shot HSE06": -67.1}, {"member": "tetragonal (P4₂/nmc), (112)", "note": "A film that we count as having left this phase is 0.19 J/m² lower in r²SCAN+rVV10. Any faces with which it leaves its phase are passed over, so its faces needn't be those that it has at other thicknesses. The bare film that its change counts from is only metastable, 0.11 J/m² over one that has left the phase, in r²SCAN+rVV10. Some of its molecules are on no cation, and its levels depend on how those are turned, so they aren't compared.", "r²SCAN+rVV10": -181.4, "r²SCAN": -145.7, "PBEsol": -159.9, "LDA": -346.3, "one-shot HSE06": -52.9}], "agreement": {"margin": 3.0, "all methods": {"on_each_member's_sign": {"agree": 8, "disagree": 0}, "on_each_pair's_order": {"agree": 21, "disagree": 4, "too_close_to_tell": 3}}, "r²SCAN against r²SCAN+rVV10": {"on_each_member's_sign": {"agree": 8, "disagree": 0}, "on_each_pair's_order": {"agree": 27, "disagree": 0, "too_close_to_tell": 1}, "mean_difference": 24.4, "mean_absolute_difference_as_percent_of_the_mean_size": 11.5, "mean_absolute_difference_in_changes_between_members_as_percent_of_their_mean_size": 15.8}, "PBEsol against r²SCAN+rVV10": {"on_each_member's_sign": {"agree": 8, "disagree": 0}, "on_each_pair's_order": {"agree": 24, "disagree": 3, "too_close_to_tell": 1}, "mean_difference": -6.15, "mean_absolute_difference_as_percent_of_the_mean_size": 5.6, "mean_absolute_difference_in_changes_between_members_as_percent_of_their_mean_size": 22.4}, "LDA against r²SCAN+rVV10": {"on_each_member's_sign": {"agree": 8, "disagree": 0}, "on_each_pair's_order": {"agree": 24, "disagree": 1, "too_close_to_tell": 3}, "mean_difference": -182.0, "mean_absolute_difference_as_percent_of_the_mean_size": 86.1, "mean_absolute_difference_in_changes_between_members_as_percent_of_their_mean_size": 21.7}, "one-shot HSE06 against r²SCAN+rVV10": {"on_each_member's_sign": {"agree": 8, "disagree": 0}, "on_each_pair's_order": {"agree": 22, "disagree": 3, "too_close_to_tell": 3}, "mean_difference": 93.8, "mean_absolute_difference_as_percent_of_the_mean_size": 44.4, "mean_absolute_difference_in_changes_between_members_as_percent_of_their_mean_size": 33.6}}}, {"quantity": "the energy of the change from the bare film, against free H2O at 0 K, in eV for each (H2O taken up)", "methods_and_checks": ["Single points, in VASP unless another code is named, on r²SCAN+rVV10 structures that the learned potential PET-MAD searched, at 0 K with static nuclei. One-shot HSE06 is HSE06's energy and levels on r²SCAN+rVV10's orbitals, without self-consistency. r²SCAN+rVV10's adsorption energies of water, with no vibrations, against 10 heats measured on oxides' powders: 39% off on average (our mark is 25%), and 10 are too large in size; the changes between them are 59% off (mark 50%), and 26 of 33 go the right way. This missed our marks. r²SCAN+rVV10's adsorption energies of water and ammonia, with no vibrations, against 6 from thermal desorption off single faces of TiO2 and MgO: 24% off on average (our mark is 25%), and 5 are too large in size; the changes between them are 40% off (mark 50%), and 6 of 6 go the right way. This met our marks. r²SCAN+rVV10's surface energies with water, against 7 measured on powders: 62% off on average (our mark is 25%), and 0 are too large in size; the changes between them are 92% off (mark 50%), and 13 of 17 go the right way. This missed our marks. A search with twice the effort, from another seed, found a lower form, by over 0.02 J/m², in 3 of 34 films with an ending or moved ions that keep their phase. The largest gain was 0.09 J/m², or 8% of their mean surface energy. The records give the forms so found, but a film with no such start may have missed as much."], "members": [{"member": "monoclinic (P2₁/c), (-101)", "note": "It lies on another cut of the crystal than the one that breaks the fewest bonds, on which it ended higher or left its phase. Its cut leaves part of a rumpled layer on each face, so each of its layers here joins parts of two. Like films may lie on either cut, and a difference between them can be mainly due to that. The bare film that its change counts from lies on another cut of the crystal, so that change includes rearranging the film from one cut to the other. Some of its molecules are on no cation, and its levels depend on how those are turned, so they aren't compared.", "r²SCAN+rVV10": -1.153, "r²SCAN": -1.043, "PBEsol": -1.036, "LDA": -1.379, "one-shot HSE06": -0.897}, {"member": "monoclinic (P2₁/c), (011)", "note": "Some of its molecules are on no cation, and its levels depend on how those are turned, so they aren't compared.", "r²SCAN+rVV10": -1.254, "r²SCAN": -1.127, "PBEsol": -1.128, "LDA": -1.496, "one-shot HSE06": -0.978}, {"member": "monoclinic (P2₁/c), (110)", "note": "Some of its molecules are on no cation, and its levels depend on how those are turned, so they aren't compared.", "r²SCAN+rVV10": -1.253, "r²SCAN": -1.122, "PBEsol": -1.113, "LDA": -1.462, "one-shot HSE06": -0.965}, {"member": "polar orthorhombic (Pca2₁), (011)", "note": "Its faces have over 11 μC/cm² of uncancelled charge. The bare film that its change counts from is only metastable, 0.37 J/m² over one that has left the phase, in r²SCAN+rVV10. Some of its molecules are on no cation, and its levels depend on how those are turned, so they aren't compared.", "r²SCAN+rVV10": -1.221, "r²SCAN": -1.089, "PBEsol": -1.101, "LDA": -1.471, "one-shot HSE06": -0.946}, {"member": "polar orthorhombic (Pca2₁), (101)", "note": "A film that we count as having left this phase is 0.04 J/m² lower in r²SCAN+rVV10. Its faces have over 11 μC/cm² of uncancelled charge. The bare film that its change counts from is only metastable, 0.24 J/m² over one that has left the phase, in r²SCAN+rVV10. Some of its molecules are on no cation, and its levels depend on how those are turned, so they aren't compared.", "r²SCAN+rVV10": -1.302, "r²SCAN": -1.175, "PBEsol": -1.172, "LDA": -1.538, "one-shot HSE06": -1.036}, {"member": "polar orthorhombic (Pca2₁), (110)", "note": "Some of its molecules are on no cation, and its levels depend on how those are turned, so they aren't compared.", "r²SCAN+rVV10": -1.313, "r²SCAN": -1.182, "PBEsol": -1.173, "LDA": -1.534, "one-shot HSE06": -1.029}, {"member": "tetragonal (P4₂/nmc), (112)", "note": "A film that we count as having left this phase is 0.19 J/m² lower in r²SCAN+rVV10. Any faces with which it leaves its phase are passed over, so its faces needn't be those that it has at other thicknesses. The bare film that its change counts from is only metastable, 0.11 J/m² over one that has left the phase, in r²SCAN+rVV10. Some of its molecules are on no cation, and its levels depend on how those are turned, so they aren't compared.", "r²SCAN+rVV10": -1.269, "r²SCAN": -1.125, "PBEsol": -1.104, "LDA": -1.49, "one-shot HSE06": -0.947}], "agreement": {"margin": 0.03, "all methods": {"on_each_member's_sign": {"agree": 7, "disagree": 0}, "on_each_pair's_order": {"agree": 14, "disagree": 0, "too_close_to_tell": 7}}, "r²SCAN against r²SCAN+rVV10": {"on_each_member's_sign": {"agree": 7, "disagree": 0}, "on_each_pair's_order": {"agree": 17, "disagree": 0, "too_close_to_tell": 4}, "mean_difference": 0.129, "mean_absolute_difference_as_percent_of_the_mean_size": 10.3, "mean_absolute_difference_in_changes_between_members_as_percent_of_their_mean_size": 17.6}, "PBEsol against r²SCAN+rVV10": {"on_each_member's_sign": {"agree": 7, "disagree": 0}, "on_each_pair's_order": {"agree": 14, "disagree": 0, "too_close_to_tell": 7}, "mean_difference": 0.134, "mean_absolute_difference_as_percent_of_the_mean_size": 10.7, "mean_absolute_difference_in_changes_between_members_as_percent_of_their_mean_size": 30.1}, "LDA against r²SCAN+rVV10": {"on_each_member's_sign": {"agree": 7, "disagree": 0}, "on_each_pair's_order": {"agree": 14, "disagree": 0, "too_close_to_tell": 7}, "mean_difference": -0.229, "mean_absolute_difference_as_percent_of_the_mean_size": 18.3, "mean_absolute_difference_in_changes_between_members_as_percent_of_their_mean_size": 27.4}, "one-shot HSE06 against r²SCAN+rVV10": {"on_each_member's_sign": {"agree": 7, "disagree": 0}, "on_each_pair's_order": {"agree": 15, "disagree": 0, "too_close_to_tell": 6}, "mean_difference": 0.281, "mean_absolute_difference_as_percent_of_the_mean_size": 22.4, "mean_absolute_difference_in_changes_between_members_as_percent_of_their_mean_size": 38.1}}}, {"quantity": "the mean surface stress, in N/m", "methods_and_checks": ["Single points, in VASP unless another code is named, on r²SCAN+rVV10 structures that the learned potential PET-MAD searched, at 0 K with static nuclei. One-shot HSE06 is HSE06's energy and levels on r²SCAN+rVV10's orbitals, without self-consistency. It hasn't been checked against measurements. A search with twice the effort, from another seed, found a lower form, by over 0.02 J/m², in 3 of 34 films with an ending or moved ions that keep their phase. The largest gain was 0.09 J/m², or 8% of their mean surface energy. The records give the forms so found, but a film with no such start may have missed as much."], "members": [{"member": "monoclinic (P2₁/c), (-101)", "note": "It lies on another cut of the crystal than the one that breaks the fewest bonds, on which it ended higher or left its phase. Its cut leaves part of a rumpled layer on each face, so each of its layers here joins parts of two. Like films may lie on either cut, and a difference between them can be mainly due to that. The bare film that its change counts from lies on another cut of the crystal, so that change includes rearranging the film from one cut to the other. Some of its molecules are on no cation, and its levels depend on how those are turned, so they aren't compared.", "r²SCAN+rVV10": 0.36}, {"member": "monoclinic (P2₁/c), (011)", "note": "Some of its molecules are on no cation, and its levels depend on how those are turned, so they aren't compared.", "r²SCAN+rVV10": -0.77}, {"member": "monoclinic (P2₁/c), (110)", "note": "Some of its molecules are on no cation, and its levels depend on how those are turned, so they aren't compared.", "r²SCAN+rVV10": 0.31}, {"member": "polar orthorhombic (Pca2₁), (011)", "note": "Its faces have over 11 μC/cm² of uncancelled charge. The bare film that its change counts from is only metastable, 0.37 J/m² over one that has left the phase, in r²SCAN+rVV10. Some of its molecules are on no cation, and its levels depend on how those are turned, so they aren't compared."}, {"member": "polar orthorhombic (Pca2₁), (101)", "note": "A film that we count as having left this phase is 0.04 J/m² lower in r²SCAN+rVV10. Its faces have over 11 μC/cm² of uncancelled charge. The bare film that its change counts from is only metastable, 0.24 J/m² over one that has left the phase, in r²SCAN+rVV10. Some of its molecules are on no cation, and its levels depend on how those are turned, so they aren't compared."}, {"member": "polar orthorhombic (Pca2₁), (110)", "note": "Some of its molecules are on no cation, and its levels depend on how those are turned, so they aren't compared.", "r²SCAN+rVV10": -0.98}, {"member": "tetragonal (P4₂/nmc), (100)", "note": "A film that we count as having left this phase is 0.01 J/m² lower in r²SCAN+rVV10. Some of its molecules are on no cation, and its levels depend on how those are turned, so they aren't compared.", "r²SCAN+rVV10": -1.5}, {"member": "tetragonal (P4₂/nmc), (112)", "note": "A film that we count as having left this phase is 0.19 J/m² lower in r²SCAN+rVV10. Any faces with which it leaves its phase are passed over, so its faces needn't be those that it has at other thicknesses. The bare film that its change counts from is only metastable, 0.11 J/m² over one that has left the phase, in r²SCAN+rVV10. Some of its molecules are on no cation, and its levels depend on how those are turned, so they aren't compared.", "r²SCAN+rVV10": -0.1}]}, {"quantity": "the polar shift in the film's middle, as a percentage of the crystal's", "methods_and_checks": ["Single points, in VASP unless another code is named, on r²SCAN+rVV10 structures that the learned potential PET-MAD searched, at 0 K with static nuclei. One-shot HSE06 is HSE06's energy and levels on r²SCAN+rVV10's orbitals, without self-consistency. It hasn't been checked against measurements. A search with twice the effort, from another seed, found a lower form, by over 0.02 J/m², in 3 of 34 films with an ending or moved ions that keep their phase. The largest gain was 0.09 J/m², or 8% of their mean surface energy. The records give the forms so found, but a film with no such start may have missed as much. With hydrogen on the faces, the levels depend on which of several nearly tied arrangements is lowest. In 33 of our first 94 watered films with several forms, those within 0.1 eV of each other differed by over 0.5 eV in the vacuum's step, and by up to 1.9 eV, or 30% of an ionisation energy."], "members": [{"member": "polar orthorhombic (Pca2₁), (011)", "note": "Its faces have over 11 μC/cm² of uncancelled charge. The bare film that its change counts from is only metastable, 0.37 J/m² over one that has left the phase, in r²SCAN+rVV10. Some of its molecules are on no cation, and its levels depend on how those are turned, so they aren't compared.", "r²SCAN+rVV10": 62.0}, {"member": "polar orthorhombic (Pca2₁), (101)", "note": "A film that we count as having left this phase is 0.04 J/m² lower in r²SCAN+rVV10. Its faces have over 11 μC/cm² of uncancelled charge. The bare film that its change counts from is only metastable, 0.24 J/m² over one that has left the phase, in r²SCAN+rVV10. Some of its molecules are on no cation, and its levels depend on how those are turned, so they aren't compared.", "r²SCAN+rVV10": 44.0}, {"member": "polar orthorhombic (Pca2₁), (110)", "note": "Some of its molecules are on no cation, and its levels depend on how those are turned, so they aren't compared.", "r²SCAN+rVV10": 95.0}]}]}